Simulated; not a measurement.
{"formula": "CuC2N3", "space_group": "Cmcm", "property": "point defect", "of": {"defect": "interstitial N"}, "method": {"name": "r²SCAN+rVV10 supercell at one k-point, searched from several starting structures in PBEsol, corrected for its size, and set against HSE06's band edges", "program": "VASP 6.6.1, with our DFT code for the band edges and the permittivity, and pydefect 0.10.1 for the correction", "known_error": "This sort of defect wasn't checked systematically, but donors' levels deeper than 0.1 eV were 0.4 eV from measured ones on average, and anion vacancies' 0.6 eV; formation energies were 0.5 eV off for Schottky and Frenkel pairs, nearly all in halides, and a like calculation of neutral oxygen vacancies was 0.8 eV off."}, "notes": ["Charges from +1 to −3 were calculated, in a supercell of 108 atoms whose images lie 10.1 Å apart. There, at one mean-value k-point, away from Γ, VASP relaxed 19 defect structures with PBEsol, and then, with r²SCAN+rVV10, the best at each charge that the defect held. A relaxation stops, often at its first step in the second functional, once it is predicted to gain under 4 meV more in the first or 8 meV in the second, and that gain is counted. One that runs out of steps may have up to 50 meV left. The size correction (after Kumagai and Oba) uses a static permittivity of 4.1 to 8.4 by axis.", "Each charge's spin was chosen at a k-point that splits degenerate levels, and in PBEsol unless another came close there, so a higher one may be the true one. Only its likeliest places were calculated, so a lower one may have been missed. Only the nearest neighbours are listed, so longer bonds may be left out.", "The remaining notes are on the crystal's structure and ground state.", "The gap in r²SCAN+rVV10 is typically 20 to 30% too narrow, by our tests."], "caution": "Some of these results are doubtful; see the notes after them.", "structure": {"cell": {"a": 3.37, "b": 5.791, "c": 15.611}, "sites": [["Cu", "4a", 0, 0, 0], ["C", "8f", 0, 0.1842, 0.1767], ["N", "4c", 0, 0.2846, 0.25], ["N", "8f", 0, 0.1197, 0.1059]], "relaxed_in": "r²SCAN+rVV10", "starting_structure": "a calculated one from the Materials Cloud three-dimensional crystals database, as copied in the data set Massive Atomic Diversity"}, "values": {"stable_charges": null, "transition_levels": null, "formation_energy_with_fermi_level_at_valence_band_top_eV": null, "formation_energy_with_fermi_level_in_mid_gap_eV": null}, "ground_state": {"method": "r²SCAN+rVV10", "program": "our DFT code", "energy_above_hull_meV_per_atom": 346, "magnetic_order": "none"}, "notes_on_the_results": {"notes": ["The band edges are HSE06's, by our DFT code, 3.4 eV apart. Aligned by the mean electrostatic potential, HSE06's valence-band top lies 0.74 eV below r²SCAN+rVV10's, and its conduction-band bottom 0.36 eV above r²SCAN+rVV10's, whose gap is 2.30 eV with the supercell's settings. Unless it is said below, a deep level stays put while those edges move, so its depth changes by that edge's shift.", "The defect's levels aren't settled, since at a charge of −3 the whole cell rearranged. Started from the same rearrangement, the perfect supercell gains nothing that matters in PBEsol, so the rearrangement is the defect's own, and reaches too far for this cell.", "The study goes on without counting those runs of the defect, so none of the numbers below is settled. That leaves no calculated state at a charge of −3, though one there may be stable. It may lie far lower, so any formation energy below may be far too high, and any charge beyond those that were calculated is a guess. As the Fermi level rises through the gap, the defect's charge goes from +1 to 0, then −1. (+1/0) lies 0.67 eV above the valence-band top and 2.73 eV below the conduction-band bottom. (0/−1) lies 1.72 eV above the valence-band top and 1.68 eV below the conduction-band bottom.", "At a charge of −1, it has 1 C at 1.23 Å and 1 N at 1.39 Å, and one N atom has moved 1.0 Å off its site. At a charge of 0, with one unpaired electron and 66% of the atoms' spin on two Cu and three N, it has 1 C at 1.24 Å and 1 N at 1.36 Å, and 2 N atoms have moved 0.8 to 1.0 Å off their sites. At a charge of +1, it has 1 C at 1.39 Å, 1 N at 1.46 Å and 2 Cu at 2.03 Å, and one Cu atom has moved 0.8 Å away from it.", "Formation energy, not settled: 2.71 eV with the Fermi level in mid-gap (2.04 eV at the valence-band top and 1.03 eV at the conduction-band bottom), with a chemical potential, counted from the element at 0 K, of 0.00 eV for N. By these energies the crystal can't form from N₂ at 1000 K and 1 bar (−1.03 eV for N), so, of the growths that its competing phases allow, the one that needs the least of that gas is taken, whether or not it is the best. These energies put the crystal 322 meV per atom above its competing phases of other formulas, so it is taken as level with them, which narrows the chemical potentials' range or fixes them.", "At a charge of −1 the defect can capture a hole from the valence-band top, which frees 1.72 eV. Its luminescence isn't settled, since its levels aren't, so these numbers are only for information. The atoms then move, by 4.4 amu^½ Å in mass-weighted distance, and give 0.25 eV to phonons, so the emission peaks at 1.48 eV. Of that relaxation, 0.09 eV is the correction for the cell's size, mostly for the ions' polarisation beyond it. The motion and its forces are only those within the cell. By the forces that set off that motion, the phonons' mean energy is 70 meV, and so the Huang–Rhys factor is 3.5. That makes the band 0.31 eV wide at half its height in the cold, and 0.33 eV at 300 K. The two states' parabolas cross 2.2 eV up, which is the classical barrier to capture without light. Any error in HSE06's gap passes into these energies.", "At a charge of −3 at least one starting structure didn't settle, or rearranged the whole cell, and is left out.", "These further numbers aren't settled. A state at a charge of −3 isn't counted, since the whole cell rearranged. If it is counted, then by r²SCAN+rVV10's own states, at +1, 0, −1, −2 and −3, the uncounted state at a charge of −3 misses being stable by 3.19 eV."]}, "run_times": {"this_property": ["Our DFT code, r²SCAN single point, 2 runs (12 atoms): 7 s (288 k-points) and 9 s (60 k-points) on 4 vCPUs.", "Our DFT code, r²SCAN single point with band energies, 3 runs (12 atoms): from 5 s (60 k-points, bands at 12 k-points) to 13 s (60 k-points, bands at 106 k-points) on 4 vCPUs (Intel Xeon 6975P-C), summing to 28 s.", "Our DFT code, HSE06 single point with band energies (12 atoms, 60 k-points, bands at 2 k-points): 10 min on 16 vCPUs (AMD EPYC).", "Our DFT code, r²SCAN DFPT Γ-point phonons, permittivity and Born charges with their ground state (12 atoms, 128 k-points, further k-points of its own for the field's response): 2.3 min on 4 vCPUs (Intel Xeon Platinum 8488C).", "pydefect, finite-size charge corrections, 27 runs: 2 to 9 s each on 4 vCPUs, summing to 84 s.", "Its runs, timed or not, include those on the perfect crystal, and any on an element, but not those behind its hull of competing phases."]}}